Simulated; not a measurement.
{"material": "amorphous Sn₇₂Si₂₈ oxide", "nominal_atomic_percent": {"O": 66.67, "Si": 9.33, "Sn": 24.0}, "how_its_cells_were_made": "The learned potential PET-MAD-S 1.6 cooled 6 melts of about 100 atoms (starting temperature 3400 to 4000 K) at 76 to 87 K/ps, with its pressure corrected to DFT's, to 45% of their starting temperature, and then to 300 K in a few ps. VASP, in r²SCAN+rVV10 without spin, then relaxed each glass's atoms and volume at 0 K. Springs kept the hot anions from pairing. So fast a quench leaves more disorder than a real glass has, and the composition may really crystallise or unmix.", "cell": "Number 4 of 6. One cell's values scatter about the glass's.", "atoms_in_the_cell": {"O": 66, "Si": 9, "Sn": 24}, "structure": {"method": "A learned potential's quench, last relaxed in r²SCAN+rVV10 by our DFT code.", "cubic_cell_side_angstrom": 11.157, "positions_angstrom": {"O": [[2.62, 0.36, 7.71], [9.15, 3.25, 1.65], [7.09, 2.18, 6.72], [10.06, 7.35, 0.49], [4.52, 1.76, 3.94], [1.46, 7.46, 0.13], [9.65, 1.35, 10.11], [7.43, 11.05, 4.41], [6.86, 8.08, 0.34], [10.95, 0.06, 8.19], [8.52, 6.41, 6.95], [6.73, 6.98, 8.85], [7.33, 4.23, 5.3], [5.52, 10.55, 10.74], [7.1, 5.58, 0.29], [10.23, 4.0, 7.65], [6.64, 7.06, 4.66], [2.98, 10.52, 10.47], [6.18, 3.5, 2.91], [2.03, 9.3, 6.15], [5.9, 9.33, 3.12], [4.95, 5.55, 6.07], [4.17, 6.73, 3.81], [7.06, 2.38, 0.23], [0.32, 1.93, 0.78], [0.72, 2.81, 3.21], [1.87, 3.92, 0.15], [8.31, 8.76, 2.38], [4.28, 2.37, 9.95], [8.28, 10.75, 0.3], [7.91, 5.66, 2.68], [1.18, 0.65, 4.98], [9.38, 1.38, 6.09], [4.28, 2.71, 6.85], [7.79, 11.02, 8.4], [3.68, 4.14, 3.45], [9.79, 4.42, 4.94], [1.64, 0.38, 2.37], [5.93, 0.43, 1.91], [10.54, 5.99, 2.79], [5.45, 11.14, 6.06], [2.59, 6.87, 7.29], [9.18, 7.62, 4.71], [4.75, 8.26, 5.93], [10.12, 0.78, 2.48], [4.31, 8.19, 10.64], [11.08, 9.97, 10.5], [10.34, 9.72, 5.7], [4.21, 5.6, 1.33], [0.19, 7.3, 6.66], [8.91, 5.55, 9.44], [7.18, 4.42, 7.96], [4.67, 5.19, 9.78], [3.63, 10.31, 4.44], [9.61, 8.6, 8.77], [1.34, 8.8, 8.6], [10.72, 3.74, 10.24], [4.5, 9.63, 8.41], [1.45, 4.66, 5.44], [7.73, 9.25, 6.3], [1.52, 1.75, 9.69], [2.09, 3.93, 8.39], [1.91, 5.8, 2.72], [0.24, 5.97, 8.95], [4.28, 2.66, 1.34], [1.05, 8.6, 3.21]], "Si": [[10.28, 4.76, 9.1], [4.28, 9.66, 9.99], [7.76, 5.9, 8.32], [4.67, 2.98, 2.95], [0.44, 1.47, 2.36], [1.55, 8.1, 7.12], [3.53, 5.63, 2.83], [0.82, 2.84, 10.71], [5.06, 6.9, 5.19]], "Sn": [[8.32, 5.83, 4.65], [0.02, 7.93, 9.98], [7.39, 4.01, 1.48], [9.14, 1.44, 0.83], [3.07, 2.23, 8.28], [3.75, 4.15, 11.11], [5.4, 0.02, 3.93], [0.38, 4.61, 3.82], [10.99, 0.27, 6.27], [7.44, 0.17, 6.5], [1.37, 5.33, 7.24], [5.38, 1.33, 0.16], [6.81, 9.83, 1.3], [5.8, 3.86, 6.61], [1.75, 10.26, 3.88], [0.64, 7.22, 1.89], [7.59, 8.91, 4.29], [5.63, 6.76, 10.47], [3.93, 9.95, 6.55], [9.49, 8.22, 6.7], [8.31, 7.03, 1.29], [8.81, 3.27, 6.4], [1.41, 10.83, 9.35], [9.33, 10.65, 9.53]]}}, "density": {"method": "The volume that VASP's r²SCAN+rVV10 gave after the learned potential's quench.", "known_error": "It was 4% from the measured density (root mean square) in 45 oxide glasses and dense films.", "g_per_cm3": 4.97}, "thermal_conductivity": {"method": "Calculated by the harmonic theory of Allen and Feldman, in r²SCAN+rVV10 without spin, by our plane-wave PAW DFT code. That relaxed the cell's atoms again at its volume, to 0.003 eV/Å, and found its force constants by perturbation theory, at 500 eV and Γ. They were interpolated to 4×4×4 wavevectors, with the long-ranged forces of the Born charges. A mode's diffusivity sums its couplings to the others by the heat flux, and we gave that sum's delta function a Gaussian's standard deviation of 1.2 meV, which is four spacings of the lower half of the modes. The modes have Bose–Einstein statistics, and the structure is frozen at every temperature. Anharmonicity, the long free paths of sound waves, any electrons' heat and a film's interfaces are left out.", "known_error": "It usually reads low, and it failed its check on films. For about 55 bulk oxide glasses at room temperature, it gave a median 0.8 of the measured value, and 0.65 to 1.1 for eight in ten. About a quarter of those were measured as diffusivities, which we multiplied by our own heat capacities. For 19 oxide and nitride films the median was 0.8 too, but that range was 0.5 to 1.6, and it predicted the changes between one laboratory's films no better than assuming none. In–Zn and In–Ga–Zn oxides read 0.45 to 0.75, and no oxide of Hf or Zr could be checked. Other temperatures are nearly unchecked, and the cold values can be much lower still, as Si₃N₄'s was at 100 K.", "at_300_k_w_per_m_k": 0.57, "along_x_y_and_z_at_300_k_w_per_m_k": [0.503, 0.676, 0.532], "by_temperature_w_per_m_k": {"100 K": 0.347, "150 K": 0.441, "200 K": 0.501, "250 K": 0.541, "300 K": 0.57, "400 K": 0.608, "500 K": 0.629, "600 K": 0.642}}, "dielectric_response": {"method": "Perturbation theory in r²SCAN+rVV10 by our DFT code, on a shifted 2×2×2 mesh, with the ions' part from the harmonic modes at Γ. One soft mode can dominate that part in a cell.", "known_error": "These weren't themselves checked against measurements. In 356 oxide cells both constants were a median 2% above those of a method in VASP, whose static constant erred by about 25% against measured oxides. That one was 1.6 to 1.8 times too high for five of nine films with much La or Zr, and only 0.4 to 0.6 of the four highest measured constants, those of Nb₂O₅, SrTa₂O₆, LaLuO₃ and a bismuth borate.", "electronic_dielectric_constant": 3.41, "static_dielectric_constant": 10.3, "mean_born_charges_e": {"O": -1.87, "Si": 3.36, "Sn": 3.88}}, "run_times": ["r²SCAN+rVV10 relaxation, perturbation theory with a field and Allen–Feldman sums in our DFT code (99 atoms): 584 s on 16 vCPUs (AMD EPYC)."]}